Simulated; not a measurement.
{"material": "amorphous Al₀.₉La₀.₁O₁.₅ on Ge₇Sn", "family": "amorphous insulators on silicon, germanium and other cubic channels", "design": {"channel": "Ge7Sn", "host": "Al", "guest": "La", "share": 0.1, "nitrogen": 0}, "what": "one cell of amorphous Al₀.₉La₀.₁O₁.₅", "formula": "Al43La5O72", "method": "Quenched from the melt with the learned potential PET-MAD, which also gave the vibrations, and relaxed with its cell in r²SCAN (our DFT code). The gap with vibrations is from one snapshot, so its difference from the gap at rest is noisy. A gap is at Γ. It passes over one filled level for every 20 anions, and up to as many empty ones that are spread over fewer than ten atoms. Our DFT code is version 0.2.0, and VASP is version 6.6.1, in our patched build r10. PET-MAD gives forces in two ways, as the gradient of its energy and by a quicker direct prediction, which needn't agree with it. This cell was quenched with the gradient, and the glasses in the method's own check against measurements with the direct forces. The optical permittivity is from r²SCAN in VASP.", "check_against_measurements": {"summary": "This method failed its check, against internal photoemission from one group on 12 channels and photoemission from seven groups on silicon. Between channels, a change in the insulator's conduction edge over the channel's valence edge was 0.68 eV off (root mean square), where 0.5 was allowed and predicting no change gives 0.70. A change of insulator was 0.69 eV off for electrons, against 0.64, and 0.87 for holes, against 0.92. Without silica, both were about twice as far off as predicting no change. Against internal photoemission, the conduction edges of insulators other than silica lay 0.5 eV too low on silicon, on average, and 0.5 eV too high on germanium. Barriers for holes were 0.7 eV too high on average, and Al₂O₃'s and HfO₂'s on silicon 0.9 to 2.3 eV too high. Nine of the alloy channels weren't compared, SiGe among them. The channel's gap, which the barrier for electrons subtracts, is unchecked, as are the density, the permittivity and the bonds.", "properties": {}}, "caveats": ["By our own rule, a cell is partly crystallised if its cations' strongest Bragg peak is over half a perfect crystal's. Glassy ones have 0.15 to 0.4 of it, and some lie between.", "The hybrid's gaps of these glasses can miss those of real films by about 2 eV either way. Silica's is 9.9 eV against a measured 8.9 (Afanas'ev and Stesmans, 2000)."], "quench_ps": 13.8, "partly_crystallised": false, "density_g_cm3": 3.392, "optical_permittivity_zz": 2.858, "gap_ev": {"r2scan": 4.48, "hse06": 5.58, "dielectric_dependent_pbe0": 7.312, "dielectric_dependent_pbe0_with_vibrations": 7.212}, "cations": {"Al": {"anions_around": 4.372, "median_bond_angstrom": 1.798}, "La": {"anions_around": 7.2, "median_bond_angstrom": 2.495}}, "largest_force_left_ev_angstrom": 0.041, "structure_from_learned_potential": {"lattice_angstrom": [[11.387, 0.0, 0.0], [0.0, 11.387, 0.0], [0.0, 0.0, 11.387]], "sites_fractional": [["O", 0.6225, 0.6976, 0.1067], ["Al", 0.2022, 0.3725, 0.0231], ["Al", 0.092, 0.4684, 0.2441], ["Al", 0.9607, 0.7879, 0.634], ["Al", 0.8101, 0.2031, 0.6321], ["O", 0.4248, 0.9306, 0.312], ["O", 0.734, 0.5956, 0.3181], ["O", 0.7457, 0.0607, 0.6266], ["O", 0.0682, 0.1979, 0.5975], ["Al", 0.3064, 0.7172, 0.8208], ["O", 0.3671, 0.471, 0.6236], ["Al", 0.3478, 0.5439, 0.2494], ["O", 0.0947, 0.3237, 0.897], ["O", 0.6052, 0.1916, 0.1943], ["Al", 0.5905, 0.1831, 0.0353], ["Al", 0.3961, 0.3795, 0.4704], ["O", 0.8964, 0.7686, 0.2426], ["Al", 0.5595, 0.5909, 0.8573], ["O", 0.4431, 0.0618, 0.5232], ["Al", 0.2214, 0.9033, 0.6944], ["O", 0.6458, 0.0823, 0.3934], ["O", 0.5208, 0.3299, 0.0647], ["O", 0.3025, 0.457, 0.1216], ["O", 0.9117, 0.7422, 0.4946], ["O", 0.2383, 0.2303, 0.0725], ["O", 0.8366, 0.8465, 0.6918], ["Al", 0.1669, 0.6839, 0.396], ["O", 0.4974, 0.6491, 0.5857], ["Al", 0.2949, 0.427, 0.7576], ["O", 0.7073, 0.619, 0.8738], ["O", 0.2288, 0.2885, 0.7167], ["O", 0.5606, 0.7391, 0.3373], ["Al", 0.7704, 0.9656, 0.7506], ["O", 0.3874, 0.6923, 0.1976], ["O", 0.9662, 0.9925, 0.4224], ["O", 0.5941, 0.8722, 0.5839], ["O", 0.8466, 0.174, 0.2597], ["O", 0.4754, 0.1022, 0.9652], ["Al", 0.6055, 0.6224, 0.2408], ["Al", 0.2765, 0.2625, 0.32], ["O", 0.6705, 0.9176, 0.8578], ["O", 0.2725, 0.056, 0.6933], ["Al", 0.8302, 0.2169, 0.8875], ["Al", 0.6891, 0.3652, 0.5012], ["Al", 0.5357, 0.4982, 0.6224], ["La", 0.6187, 0.9395, 0.2235], ["Al", 0.2054, 0.0975, 0.147], ["Al", 0.7489, 0.6713, 0.0149], ["Al", 0.3431, 0.6216, 0.534], ["O", 0.2881, 0.2637, 0.4813], ["O", 0.3134, 0.7406, 0.4285], ["O", 0.8552, 0.3901, 0.9027], ["O", 0.8873, 0.9789, 0.0999], ["Al", 0.0619, 0.2947, 0.7303], ["O", 0.4699, 0.2024, 0.7428], ["O", 0.0376, 0.4402, 0.6846], ["Al", 0.4857, 0.8078, 0.6787], ["Al", 0.9278, 0.1185, 0.1419], ["O", 0.6976, 0.5082, 0.5774], ["O", 0.5347, 0.3696, 0.5326], ["O", 0.9089, 0.2378, 0.7473], ["O", 0.0908, 0.8809, 0.6137], ["Al", 0.4501, 0.7224, 0.0541], ["Al", 0.9731, 0.3608, 0.9935], ["O", 0.8392, 0.0553, 0.8629], ["Al", 0.2007, 0.8503, 0.9929], ["Al", 0.1098, 0.575, 0.6724], ["O", 0.3257, 0.7882, 0.6624], ["O", 0.6708, 0.2352, 0.9014], ["O", 0.2138, 0.039, 0.4739], ["O", 0.2953, 0.1171, 0.2758], ["La", 0.702, 0.7051, 0.4957], ["O", 0.3702, 0.522, 0.4097], ["Al", 0.9387, 0.829, 0.1043], ["O", 0.2331, 0.577, 0.7754], ["Al", 0.4251, 0.4411, 0.0285], ["Al", 0.4382, 0.068, 0.6728], ["O", 0.1917, 0.5825, 0.2807], ["La", 0.3014, 0.154, 0.8925], ["La", 0.9989, 0.2029, 0.3957], ["O", 0.9923, 0.6614, 0.7137], ["O", 0.473, 0.7076, 0.8034], ["Al", 0.8667, 0.6065, 0.2407], ["O", 0.2345, 0.9971, 0.0341], ["Al", 0.9106, 0.8482, 0.3789], ["Al", 0.2197, 0.1728, 0.5904], ["O", 0.5113, 0.501, 0.2188], ["Al", 0.5446, 0.3429, 0.2304], ["O", 0.8452, 0.5838, 0.0915], ["Al", 0.5899, 0.2919, 0.7783], ["O", 0.2001, 0.8474, 0.8341], ["O", 0.662, 0.3429, 0.3446], ["O", 0.0931, 0.8151, 0.3736], ["O", 0.3101, 0.7358, 0.9776], ["Al", 0.7068, 0.1973, 0.314], ["O", 0.8187, 0.2671, 0.4916], ["O", 0.754, 0.8879, 0.4012], ["Al", 0.5361, 0.9618, 0.923], ["O", 0.9119, 0.2191, 0.0255], ["O", 0.6677, 0.0366, 0.0475], ["O", 0.6992, 0.3017, 0.6718], ["O", 0.4154, 0.3225, 0.3163], ["Al", 0.3558, 0.0364, 0.3999], ["O", 0.1446, 0.3349, 0.3037], ["O", 0.1779, 0.6126, 0.5389], ["Al", 0.1012, 0.9362, 0.4667], ["O", 0.9649, 0.5137, 0.3074], ["O", 0.4779, 0.5759, 0.9844], ["Al", 0.4139, 0.78, 0.3232], ["O", 0.4956, 0.8693, 0.0389], ["O", 0.3273, 0.3888, 0.9094], ["O", 0.0784, 0.8053, 0.0636], ["Al", 0.6767, 0.9823, 0.5044], ["O", 0.4644, 0.9485, 0.7708], ["La", 0.8404, 0.5064, 0.7469], ["Al", 0.7816, 0.9588, 0.976], ["O", 0.5517, 0.4544, 0.7762], ["O", 0.0705, 0.4281, 0.0922], ["O", 0.8213, 0.8068, 0.0008], ["O", 0.0657, 0.1105, 0.2051]]}, "structure_after_r2scan": {"lattice_angstrom": [[11.735, -0.108, -0.05], [-0.108, 11.05, -0.198], [-0.05, -0.198, 11.357]], "sites_fractional": [["O", 0.6472, 0.7094, 0.1257], ["Al", 0.2008, 0.3756, 0.0185], ["Al", 0.096, 0.4713, 0.2452], ["Al", 0.9622, 0.7907, 0.6282], ["Al", 0.8094, 0.2029, 0.6319], ["O", 0.4299, 0.9349, 0.3067], ["O", 0.7407, 0.5968, 0.3226], ["O", 0.7485, 0.0557, 0.6235], ["O", 0.071, 0.192, 0.5943], ["Al", 0.3046, 0.7141, 0.8173], ["O", 0.3705, 0.4761, 0.6288], ["Al", 0.3514, 0.5427, 0.2552], ["O", 0.0918, 0.3318, 0.8929], ["O", 0.6154, 0.1957, 0.1908], ["Al", 0.5934, 0.1829, 0.0334], ["Al", 0.3991, 0.3805, 0.4744], ["O", 0.8991, 0.772, 0.2385], ["Al", 0.5559, 0.5938, 0.8688], ["O", 0.4412, 0.062, 0.5197], ["Al", 0.2229, 0.8973, 0.6858], ["O", 0.6469, 0.0863, 0.3903], ["O", 0.516, 0.326, 0.0655], ["O", 0.3061, 0.4547, 0.1245], ["O", 0.9129, 0.7467, 0.4866], ["O", 0.2302, 0.2294, 0.0658], ["O", 0.833, 0.8324, 0.6866], ["Al", 0.1773, 0.6887, 0.3986], ["O", 0.5031, 0.654, 0.59], ["Al", 0.2961, 0.4259, 0.7578], ["O", 0.7008, 0.6126, 0.8841], ["O", 0.2263, 0.2871, 0.7161], ["O", 0.5608, 0.7381, 0.3461], ["Al", 0.7633, 0.9554, 0.7436], ["O", 0.3866, 0.6943, 0.2019], ["O", 0.9686, 0.9973, 0.4192], ["O", 0.5944, 0.8769, 0.5871], ["O", 0.8473, 0.1834, 0.26], ["O", 0.4791, 0.0969, 0.9657], ["Al", 0.6136, 0.6238, 0.247], ["Al", 0.2757, 0.2648, 0.3213], ["O", 0.667, 0.9028, 0.8492], ["O", 0.2771, 0.052, 0.6892], ["Al", 0.8304, 0.2187, 0.8852], ["Al", 0.6838, 0.3639, 0.5112], ["Al", 0.5342, 0.5014, 0.6317], ["La", 0.6177, 0.9317, 0.2174], ["Al", 0.1952, 0.0987, 0.1445], ["Al", 0.7526, 0.6647, 0.0237], ["Al", 0.3449, 0.6292, 0.542], ["O", 0.2886, 0.2664, 0.4823], ["O", 0.3201, 0.7479, 0.434], ["O", 0.8612, 0.395, 0.8975], ["O", 0.8788, 0.9819, 0.0972], ["Al", 0.0602, 0.2932, 0.7289], ["O", 0.4717, 0.2021, 0.7464], ["O", 0.0317, 0.4373, 0.6749], ["Al", 0.4885, 0.8032, 0.6804], ["Al", 0.925, 0.126, 0.1405], ["O", 0.6951, 0.5124, 0.592], ["O", 0.5333, 0.3695, 0.5382], ["O", 0.9099, 0.2315, 0.7449], ["O", 0.0904, 0.885, 0.6107], ["Al", 0.4227, 0.7228, 0.0546], ["Al", 0.9753, 0.37, 0.9916], ["O", 0.8309, 0.0505, 0.8593], ["Al", 0.1892, 0.8458, 0.9849], ["Al", 0.1101, 0.572, 0.6665], ["O", 0.3277, 0.777, 0.66], ["O", 0.674, 0.2372, 0.904], ["O", 0.2167, 0.0389, 0.4718], ["O", 0.2863, 0.1144, 0.2721], ["La", 0.7057, 0.7069, 0.5026], ["O", 0.3727, 0.5243, 0.4144], ["Al", 0.9358, 0.8314, 0.0996], ["O", 0.2275, 0.5727, 0.7738], ["Al", 0.4236, 0.4382, 0.0317], ["Al", 0.4375, 0.0658, 0.6698], ["O", 0.1993, 0.5831, 0.2828], ["La", 0.3093, 0.1441, 0.8957], ["La", 0.9969, 0.2176, 0.3983], ["O", 0.0002, 0.6667, 0.7085], ["O", 0.466, 0.7034, 0.8082], ["Al", 0.8698, 0.6037, 0.2439], ["O", 0.2302, 0.9927, 0.0335], ["Al", 0.9016, 0.8551, 0.3764], ["Al", 0.2198, 0.1716, 0.5888], ["O", 0.5141, 0.503, 0.2247], ["Al", 0.5441, 0.3418, 0.2349], ["O", 0.8474, 0.5724, 0.0935], ["Al", 0.5917, 0.2922, 0.7823], ["O", 0.2043, 0.8462, 0.827], ["O", 0.6581, 0.348, 0.3528], ["O", 0.1035, 0.8156, 0.3693], ["O", 0.2936, 0.7275, 0.976], ["Al", 0.7112, 0.2035, 0.3151], ["O", 0.8151, 0.2712, 0.4941], ["O", 0.7523, 0.8895, 0.4003], ["Al", 0.5409, 0.9543, 0.9217], ["O", 0.9122, 0.2249, 0.0231], ["O", 0.6629, 0.0266, 0.039], ["O", 0.6971, 0.2971, 0.6743], ["O", 0.4162, 0.3181, 0.3175], ["Al", 0.3531, 0.0376, 0.3954], ["O", 0.1478, 0.3371, 0.3053], ["O", 0.1823, 0.6136, 0.5381], ["Al", 0.0996, 0.9405, 0.4625], ["O", 0.9697, 0.5121, 0.3064], ["O", 0.4776, 0.5802, 0.9967], ["Al", 0.4202, 0.7823, 0.3306], ["O", 0.4937, 0.8578, 0.0321], ["O", 0.3261, 0.3903, 0.91], ["O", 0.0668, 0.8041, 0.0487], ["Al", 0.671, 0.9856, 0.5004], ["O", 0.4641, 0.9461, 0.7692], ["La", 0.846, 0.5211, 0.7518], ["Al", 0.7786, 0.9514, 0.9701], ["O", 0.5466, 0.4532, 0.7834], ["O", 0.0765, 0.4347, 0.0918], ["O", 0.826, 0.7991, 0.9914], ["O", 0.0596, 0.1146, 0.2016]]}, "run_times": ["r²SCAN and HSE06 on the channel's crystal in our DFT code (8 atoms): 55 s on 16 vCPUs (Intel Xeon).", "melt and quench of the insulator on the channel with PET-MAD, 10 runs (254 atoms): 532 to 3,785 s each on 16 vCPUs (AMD EPYC, Intel Xeon).", "r²SCAN relaxation of the stack in our DFT code, 10 runs (254 atoms): 186 to 644 s each on 16 vCPUs (AMD EPYC, Intel Xeon).", "melt, quench and vibrations of the glass with PET-MAD, on its energy's gradient, 6 runs (120 atoms): 4,517 to 4,738 s each on 4 vCPUs (AMD EPYC).", "r²SCAN relaxation of the glass in our DFT code, 6 runs (120 atoms): 116 to 325 s each on 16 vCPUs (AMD EPYC, Intel Xeon).", "levels of the glass in our DFT code, once with HSE06 and twice with dielectric-dependent PBE0, 6 runs (120 atoms): 191 to 395 s each on 16 vCPUs (AMD EPYC, Intel Xeon)."]}